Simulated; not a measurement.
{"formula": "Rb2AsCl5", "space_group": "I4mm", "property": "electric field gradients and quadrupole couplings", "method": {"name": "r²SCAN+rVV10", "program": "dft", "known_error": "In our tests on 74 crystals, 83 quadrupole couplings of various elements lay typically 10% from the measured ones, and within 25% four times in five, though small ones can be far off."}, "notes": ["The gradients are for atoms at rest. Vzz is the tensor's principal value of largest size. A coupling is the size of eQVzz/h, for the isotope's tabulated quadrupole moment Q (Stone, IAEA, INDC(NDS)-0833, 2021). A site's number counts its element's sites in the structure's order.", "The remaining notes are on the crystal's structure and ground state.", "The gap of a halide in r²SCAN+rVV10 is typically 25 to 35% too narrow, by our tests."], "structure": {"cell": {"a": 7.386, "c": 8.772}, "sites": [["Rb", "4b", 0, 0.5, 0], ["As", "2a", 0, 0, 0.248], ["Cl", "2a", 0, 0, 0.9983], ["Cl", "8c", 0.2388, 0.2388, 0.2498]], "relaxed_in": "r²SCAN+rVV10", "starting_structure": "a calculated one from the Open Quantum Materials Database"}, "values": {"sites": {"Rb": {"Vzz_1e21_V_per_m2": 1.27, "asymmetry": 0.26, "isotope": "87Rb", "quadrupole_coupling_size_MHz": 4.1, "highest_NQR_line_MHz": 2.07}, "As": {"Vzz_1e21_V_per_m2": -10.6, "asymmetry": 0.0, "isotope": "75As", "quadrupole_coupling_size_MHz": 79.8, "highest_NQR_line_MHz": 39.9}, "Cl1": {"Vzz_1e21_V_per_m2": 27.0, "asymmetry": 0.0, "Vzz_axis": "along c (towards a neighbouring As)", "isotope": "35Cl", "quadrupole_coupling_size_MHz": 53.4, "highest_NQR_line_MHz": 26.7}, "Cl2": {"Vzz_1e21_V_per_m2": 12.2, "asymmetry": 0.01, "Vzz_axis": "at right angles to c (towards a neighbouring As)", "isotope": "35Cl", "quadrupole_coupling_size_MHz": 24.1, "highest_NQR_line_MHz": 12.1}}}, "ground_state": {"method": "r²SCAN+rVV10", "program": "dft", "energy_above_hull_meV_per_atom": 23, "magnetic_order": "none"}, "notes_on_the_results": {"notes": ["By Löwdin's projections, Cl1's p orbital along the axis of Vzz holds 1.42 electrons, and the two across it 1.93 each on average; Cl2's p orbital along the axis of Vzz holds 1.67 electrons, and the two across it 1.94 each on average. These counts move charge from anions to cations, so they compare only between sites with like neighbours, and to about 0.03 electron. In our tests such counts followed large changes of a gradient, but not always those of about 10%."]}, "run_times": {"this_property": ["r²SCAN+rVV10 single point with electric field gradients (8 atoms, 192 k-points): 28 s on 4 vCPUs (Intel Xeon).", "r²SCAN+rVV10 single point (8 atoms, 192 k-points): 34 s on 4 vCPUs (Intel Xeon).", "Together these used 4.1 vCPU-minutes."]}}